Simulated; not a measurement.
{"formula": "NbPd9In2", "space_group": "P4/mmm", "property": "orbital make-up of the electronic states", "method": {"name": "r²SCAN, with Löwdin's projections of the states", "program": "our DFT code", "known_error": "In our tests on 61 crystals, our DFT code and VASP agreed within 0.05 eV on a centre and 1 point on a share nine times in ten, but another choice of orbitals often changes a share by 10 to 60% of itself, and typically moves a centre by 0.1 eV, or by 0.3 for an early metal's d and 0.7 for a metal's p."}, "notes": ["Our DFT code projects the states on free atoms' orbitals, made orthogonal by Löwdin's method, and our own script averages over energy, so counts and shares are approximate.", "A shell's centre is the mean energy of the middle 80% of its filled states, over all its element's atoms, and its marks are the means around their 10% and 90% points. Its count includes its share of the bonds, so a formally empty shell has one too.", "Energies are from the Fermi level, and states are counted down to −12 eV, or −17 for Nb 4d, In 5s and In 5p. A shell may have gaps between its marks, so its centre is a mean and needn't be a level. Weight in a distant band can pull a mark far out, and the centre too.", "Densities of states are of both spins, and are converged to about 5%, except beside narrow peaks and in dips. Those at the Fermi level are averaged over about 0.1 eV, so beside a steep edge they take in its tail.", "The rest of the states lies in shells that aren't named, such as most elements' outer s, or in no orbital, as between the atoms. Most metals' empty p shells aren't projected on, so their neighbours' counts and shares take in part of that weight.", "These states are calculated without spin–orbit coupling, which would split In 5p."], "values": {"filled_shells": {"Nb 4d": {"electrons_per_atom": 3.9, "centre_eV": -3.23, "lower_mark_eV": -5.3, "upper_mark_eV": -0.6}, "Pd 4d": {"electrons_per_atom": 9.3, "centre_eV": -2.82, "lower_mark_eV": -4.8, "upper_mark_eV": -1.0}, "In 5s": {"electrons_per_atom": 1.2, "centre_eV": -5.79, "lower_mark_eV": -7.8, "upper_mark_eV": -0.8}, "In 5p": {"electrons_per_atom": 1.9, "centre_eV": -3.66, "lower_mark_eV": -5.8, "upper_mark_eV": -1.1}}, "states_at_the_fermi_level_per_eV_per_atom": 0.25, "mean_states_per_eV_per_atom_in_ranges_from_the_fermi_level": {"−1.5 to 0 eV": 1.04, "−0.3 to 0 eV": 0.5, "0 to 0.3 eV": 0.17, "0 to 1.5 eV": 0.49}, "shares_at_the_fermi_level_percent": {"Pd 4d": 52, "Nb 4d": 14, "In 5p": 9, "In 5s": 5, "the rest": 21}, "states_at_the_fermi_level_per_eV_per_atom_of_its_element": {"Nb 4d": 0.4, "Pd 4d": 0.17, "In 5s": 0.076, "In 5p": 0.13}}, "structure": {"cell": {"a": 3.968, "c": 11.992}, "sites": [["Nb", "1a", 0, 0, 0], ["Pd", "1c", 0.5, 0.5, 0], ["Pd", "2e", 0, 0.5, 0.5], ["Pd", "2h", 0.5, 0.5, 0.3292], ["Pd", "4i", 0, 0.5, 0.1582], ["In", "2g", 0, 0, 0.335]], "relaxed_in": "r²SCAN", "starting_structure": "a calculated one from the Alexandria database"}, "ground_state": {"method": "r²SCAN", "program": "our DFT code", "energy_above_hull_meV_per_atom": 0, "magnetic_order": "none"}, "notes_on_the_results": {"notes": ["Within 1.5 eV of the Fermi level the density of states, per eV and atom and averaged over about 0.1 eV, is highest (1.42) at the lower end of that range. Within 1.5 eV of the Fermi level it is lowest (0.12) at +0.35 eV."]}, "run_times": {"this_property": ["Our DFT code, r²SCAN single point with density of states (12 atoms, 243 k-points, 1,734-point k-mesh for the density of states): 23 s on 16 vCPUs (AMD EPYC)."]}}